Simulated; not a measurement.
{"formula": "C8H14N2O7", "space_group": "P-1", "property": "electric field gradients and quadrupole couplings", "method": {"name": "r²SCAN+rVV10", "program": "dft", "known_error": "In our tests on 74 crystals, 83 quadrupole couplings of various elements lay typically 10% from the measured ones, and within 25% four times in five, though small ones can be far off."}, "notes": ["The gradients are for atoms at rest. Vzz is the tensor's principal value of largest size. A coupling is the size of eQVzz/h, for the isotope's tabulated quadrupole moment Q (Stone, IAEA, INDC(NDS)-0833, 2021). A site's number counts its element's sites in the structure's order.", "Our tests had no ²H, and no ¹⁴N in a molecule. Where water or a CH₃, NH₃ or NH₄ group turns, a measured coupling is an average, and can be far smaller.", "The remaining notes are on the crystal's structure and ground state.", "In a crystal of molecules, the gap in r²SCAN+rVV10 was typically 35 to 45% narrower than by G₀W₀ in our tests."], "caution": "Some of these results are doubtful; see the notes after them.", "structure": {"cell": {"a": 7.204, "b": 7.552, "c": 10.054, "alpha": 88.03, "beta": 71.32, "gamma": 81.2}, "sites": [["C", "2i", 0.1151, 0.1399, 0.3432], ["C", "2i", 0.1633, 0.1949, 0.8471], ["C", "2i", 0.1928, 0.3017, 0.3677], ["C", "2i", 0.2117, 0.3796, 0.8699], ["C", "2i", 0.2702, 0.5034, 0.4876], ["C", "2i", 0.2797, 0.4252, 0.2758], ["C", "2i", 0.3203, 0.8955, 0.7385], ["C", "2i", 0.3613, 0.0726, 0.7828], ["H", "2i", 0.0438, 0.8516, 0.6024], ["H", "2i", 0.0931, 0.7918, 0.1887], ["H", "2i", 0.0858, 0.1441, 0.9505], ["H", "2i", 0.14, 0.1228, 0.2314], ["H", "2i", 0.1326, 0.2921, 0.5938], ["H", "2i", 0.1728, 0.6328, 0.8239], ["H", "2i", 0.1904, 0.0198, 0.3786], ["H", "2i", 0.2882, 0.5779, 0.5711], ["H", "2i", 0.2911, 0.8023, -0.0116], ["H", "2i", 0.3081, 0.4362, 0.1641], ["H", "2i", 0.3954, 0.6584, 0.3196], ["H", "2i", 0.4392, 0.7326, 0.0696], ["H", "2i", 0.4364, 0.0463, 0.862], ["H", "2i", 0.4975, 0.105, 0.5793], ["O", "2i", 0.05, 0.1972, 0.7556], ["O", "2i", 0.1239, 0.5109, 0.8142], ["O", "2i", 0.2259, 0.805, 0.8404], ["O", "2i", 0.3136, 0.8094, 0.0795], ["O", "2i", 0.328, 0.3973, 0.9333], ["O", "2i", 0.3757, 0.853, 0.6124], ["O", "2i", 0.4814, 0.1613, 0.6691], ["N", "2i", 0.1885, 0.3549, 0.4989], ["N", "2i", 0.3257, 0.5483, 0.3532]], "relaxed_in": "r²SCAN+rVV10", "starting_structure": "a measured one from the Crystallography Open Database"}, "values": {"sites": {"C1": {"Vzz_1e21_V_per_m2": 1.26, "asymmetry": 0.13}, "C2": {"Vzz_1e21_V_per_m2": 3.17, "asymmetry": 0.4}, "C3": {"Vzz_1e21_V_per_m2": -2.57, "asymmetry": 0.31}, "C4": {"Vzz_1e21_V_per_m2": 4.06, "asymmetry": 0.68}, "C5": {"Vzz_1e21_V_per_m2": -2.17, "asymmetry": 0.14}, "C6": {"Vzz_1e21_V_per_m2": -2.5, "asymmetry": 0.57}, "C7": {"Vzz_1e21_V_per_m2": 3.84, "asymmetry": 0.37}, "C8": {"Vzz_1e21_V_per_m2": 3.53, "asymmetry": 0.43}, "H1": {"Vzz_1e21_V_per_m2": 2.74, "asymmetry": 0.03, "isotope": "2H", "quadrupole_coupling_size_MHz": 0.189, "highest_NQR_line_MHz": 0.143}, "H2": {"Vzz_1e21_V_per_m2": 2.76, "asymmetry": 0.22, "isotope": "2H", "quadrupole_coupling_size_MHz": 0.191, "highest_NQR_line_MHz": 0.154}, "H3": {"Vzz_1e21_V_per_m2": 2.56, "asymmetry": 0.07, "isotope": "2H", "quadrupole_coupling_size_MHz": 0.177, "highest_NQR_line_MHz": 0.136}, "H4": {"Vzz_1e21_V_per_m2": 2.81, "asymmetry": 0.05, "isotope": "2H", "quadrupole_coupling_size_MHz": 0.194, "highest_NQR_line_MHz": 0.148}, "H5": {"Vzz_1e21_V_per_m2": 2.44, "asymmetry": 0.16, "isotope": "2H", "quadrupole_coupling_size_MHz": 0.169, "highest_NQR_line_MHz": 0.133}, "H6": {"Vzz_1e21_V_per_m2": 1.41, "asymmetry": 0.12, "isotope": "2H", "quadrupole_coupling_size_MHz": 0.097, "highest_NQR_line_MHz": 0.076}, "H7": {"Vzz_1e21_V_per_m2": 2.76, "asymmetry": 0.04, "isotope": "2H", "quadrupole_coupling_size_MHz": 0.19, "highest_NQR_line_MHz": 0.145}, "H8": {"Vzz_1e21_V_per_m2": 2.79, "asymmetry": 0.07, "isotope": "2H", "quadrupole_coupling_size_MHz": 0.193, "highest_NQR_line_MHz": 0.148}, "H9": {"Vzz_1e21_V_per_m2": 3.23, "asymmetry": 0.12, "isotope": "2H", "quadrupole_coupling_size_MHz": 0.224, "highest_NQR_line_MHz": 0.175}, "H10": {"Vzz_1e21_V_per_m2": 2.85, "asymmetry": 0.1, "isotope": "2H", "quadrupole_coupling_size_MHz": 0.197, "highest_NQR_line_MHz": 0.153}, "H11": {"Vzz_1e21_V_per_m2": 2.78, "asymmetry": 0.14, "isotope": "2H", "quadrupole_coupling_size_MHz": 0.192, "highest_NQR_line_MHz": 0.151}, "H12": {"Vzz_1e21_V_per_m2": 3.64, "asymmetry": 0.12, "isotope": "2H", "quadrupole_coupling_size_MHz": 0.251, "highest_NQR_line_MHz": 0.196}, "H13": {"Vzz_1e21_V_per_m2": 2.56, "asymmetry": 0.06, "isotope": "2H", "quadrupole_coupling_size_MHz": 0.177, "highest_NQR_line_MHz": 0.135}, "H14": {"Vzz_1e21_V_per_m2": 3.63, "asymmetry": 0.12, "isotope": "2H", "quadrupole_coupling_size_MHz": 0.251, "highest_NQR_line_MHz": 0.196}, "O1": {"Vzz_1e21_V_per_m2": -16.2, "asymmetry": 0.99, "isotope": "17O", "quadrupole_coupling_size_MHz": 10.0, "highest_NQR_line_MHz": 2.65}, "O2": {"Vzz_1e21_V_per_m2": 11.5, "asymmetry": 0.22, "isotope": "17O", "quadrupole_coupling_size_MHz": 7.15, "highest_NQR_line_MHz": 2.12}, "O3": {"Vzz_1e21_V_per_m2": 10.6, "asymmetry": 0.91, "isotope": "17O", "quadrupole_coupling_size_MHz": 6.58, "highest_NQR_line_MHz": 1.77}, "O4": {"Vzz_1e21_V_per_m2": -13.0, "asymmetry": 0.82, "isotope": "17O", "quadrupole_coupling_size_MHz": 8.04, "highest_NQR_line_MHz": 2.19}, "O5": {"Vzz_1e21_V_per_m2": -14.0, "asymmetry": 0.27, "isotope": "17O", "quadrupole_coupling_size_MHz": 8.65, "highest_NQR_line_MHz": 2.56}, "O6": {"Vzz_1e21_V_per_m2": -12.7, "asymmetry": 0.36, "isotope": "17O", "quadrupole_coupling_size_MHz": 7.84, "highest_NQR_line_MHz": 2.3}, "O7": {"Vzz_1e21_V_per_m2": -16.5, "asymmetry": 0.92, "isotope": "17O", "quadrupole_coupling_size_MHz": 10.2, "highest_NQR_line_MHz": 2.74}, "N1": {"Vzz_1e21_V_per_m2": -3.19, "asymmetry": 0.94, "Vzz_axis": "at 89° to the line to its nearest atom, an H", "isotope": "14N", "quadrupole_coupling_size_MHz": 1.58, "highest_NQR_line_MHz": 1.56}, "N2": {"Vzz_1e21_V_per_m2": -2.94, "asymmetry": 0.9, "Vzz_axis": "at 89° to the line to its nearest atom, an H", "isotope": "14N", "quadrupole_coupling_size_MHz": 1.45, "highest_NQR_line_MHz": 1.42}}}, "ground_state": {"method": "r²SCAN+rVV10", "program": "dft", "energy_above_hull_meV_per_atom": 153, "magnetic_order": "none"}, "notes_on_the_results": {"notes": ["By Löwdin's projections, N1's p orbital along the axis of Vzz holds 1.45 electrons, and the two across it 1.26 each on average; N2's p orbital along the axis of Vzz holds 1.45 electrons, and the two across it 1.26 each on average. These counts move charge from anions to cations, so they compare only between sites with like neighbours, and to about 0.03 electron. In our tests an imbalance of under 0.2 electron followed the gradient poorly.", "Where the asymmetry is near 1, Vzz's sign and axis say little."]}, "run_times": {"this_property": ["r²SCAN+rVV10 single point with electric field gradients (62 atoms, 80 k-points): 14 s on 16 vCPUs (AMD EPYC).", "r²SCAN+rVV10 single point (62 atoms, 80 k-points): 21 s on 16 vCPUs (AMD EPYC).", "Together these used 9.3 vCPU-minutes."]}}